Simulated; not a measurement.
{"formula": "AgCrO4", "space_group": "Cmcm", "property": "altermagnetism and spin splitting", "method": {"name": "r²SCAN", "program": "dft", "known_error": "Its classing of a given order agreed with a second analysis for all 137 antiferromagnets in our tests, so it is as sure as the calculated order and structure."}, "notes": ["These values belong to the calculated collinear order, which may well not be the real one, and another order would have others.", "The remaining notes are on the crystal's structure and ground state.", "Without a U, r²SCAN can turn an insulating oxide or halide with moments into a metal.", "r²SCAN can give a metal moments that are too large, or that the real one lacks, and can choose the wrong order."], "caution": "Some of these results are doubtful; see the notes after them.", "structure": {"cell": {"a": 5.709, "b": 8.33, "c": 7.055}, "sites": [["Ag", "4a", 0, 0, 0], ["Cr", "4c", 0, 0.3509, 0.25], ["O", "8f", 0, 0.2419, 0.0561], ["O", "8g", 0.2381, 0.4646, 0.25]], "relaxed_in": "r²SCAN", "starting_structure": "a calculated one from the Materials Project"}, "values": {"is_altermagnet": false}, "ground_state": {"method": "r²SCAN", "program": "dft", "energy_above_hull_meV_per_atom": 53, "magnetic_order": "antiferromagnetic"}, "notes_on_the_results": {"notes": ["In the calculated order, spins are opposed in all of the Ag–Ag pairs at 3.53 Å and in all at 5.05 Å. The real crystal's pattern can be another.", "It isn't an altermagnet, since a translation takes one spin's atoms to the other's, which makes the two spins' bands the same at every k-point. Of the orders that were searched, the best altermagnet lies within 4 meV per Ag of it, which is too close to rank. That compares the best order of each sort on the structure and k-points of the search's rougher runs, and so leaves out what each gains by relaxing."]}}